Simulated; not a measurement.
{"formula": "Zr2FePdBi2", "space_group": "I-42d", "property": "Seebeck coefficient against doping and temperature", "of": {"carriers": "electrons"}, "method": {"name": "Boltzmann equation at a constant relaxation time, on r²SCAN's bands with spin–orbit coupling", "program": "The DFT code and BoltzTraP2 26.3.1", "known_error": "In our tests on 18 doped crystals with gaps under 1 eV in r²SCAN, it missed 76 measured coefficients by 24 μV/K in the median, and nine in ten by under 100."}, "notes": ["BoltzTraP2 interpolated the bands from 112 k-points that symmetry leaves distinct, and misses further points near the edges by about 2 meV.", "In an intermetallic compound of a transition metal, HSE06 can make the gap far too wide.", "Each mass is that of one parabolic band with as many electrons and the same conductivity or Seebeck coefficient. Those are of the electrons alone, and count the undoped crystal's own among them.", "The values without an axis are for grains of all orientations side by side.", "While one sign of carrier conducts, the coefficient depends on how the relaxation time changes with energy, and not on its length. The second set of values has scattering in proportion to the density of states, which in doped crystals missed measurements by more, nearly always falling short, and sometimes had the wrong sign.", "Doping only moves the Fermi level in the static crystal's bands, which is crude at 10²¹ per cm³. Phonon drag and polarons are left out, and whether the crystal can be so doped or so heated isn't calculated.", "The remaining notes are on the crystal's structure and ground state.", "r²SCAN puts the magnetic metals Cr, Fe and Co too low in energy beside many of their compounds, so one that has been made can seem unstable, most of all where that element is among its competing phases."], "caution": "Some of these results are doubtful; see the notes after them.", "structure": {"cell": {"a": 6.357, "c": 12.594}, "sites": [["Zr", "8d", 0.2371, 0.25, 0.125], ["Fe", "4a", 0, 0, 0], ["Pd", "4b", 0, 0, 0.5], ["Bi", "8d", 0.7626, 0.25, 0.125]], "relaxed_in": "r²SCAN", "starting_structure": "a calculated one from the Open Quantum Materials Database"}, "values": {"net_doping_per_cm3": [1e+18, 1e+19, 1e+20, 1e+21], "seebeck_coefficient_microvolt_per_K": {"300 K": [-547, -350, -171, -65], "600 K": [-605, -462, -272, -123], "900 K": [-128, -373, -337, -168]}, "seebeck_coefficient_with_scattering_by_density_of_states_microvolt_per_K": {"300 K": [-478, -283, -112, -26], "600 K": [-567, -384, -196, -60], "900 K": [-356, -395, -254, -94]}, "seebeck_coefficient_by_axis_microvolt_per_K": {"a": {"300 K": [-550, -354, -174, -66], "600 K": [-597, -465, -275, -124], "900 K": [-74, -349, -338, -169]}, "c": {"300 K": [-535, -339, -161, -60], "600 K": [-633, -452, -262, -121], "900 K": [-405, -465, -331, -165]}}, "conductivity_over_relaxation_time_1e18_per_ohm_m_s": {"300 K": [0.025, 0.25, 2.3, 18], "600 K": [0.023, 0.21, 2.0, 17], "900 K": [0.17, 0.26, 1.8, 17]}, "conductivity_over_relaxation_time_by_axis_1e18_per_ohm_m_s": {"a": {"300 K": [0.028, 0.28, 2.6, 21], "600 K": [0.026, 0.24, 2.4, 21], "900 K": [0.21, 0.31, 2.2, 20]}, "c": {"300 K": [0.019, 0.19, 1.7, 11], "600 K": [0.015, 0.14, 1.4, 11], "900 K": [0.083, 0.16, 1.2, 10]}}, "undoped_seebeck_coefficient_microvolt_per_K": {"600 K": -115, "900 K": -81}, "undoped_seebeck_coefficient_with_scattering_by_density_of_states_microvolt_per_K": {"600 K": -512, "900 K": -340}, "undoped_seebeck_coefficient_by_axis_microvolt_per_K": {"a": {"600 K": -32, "900 K": -25}, "c": {"600 K": -556, "900 K": -384}}, "undoped_conductivity_over_relaxation_time_1e18_per_ohm_m_s": {"600 K": 0.0079, "900 K": 0.17}, "undoped_conductivity_over_relaxation_time_by_axis_1e18_per_ohm_m_s": {"a": {"600 K": 0.0099, "900 K": 0.21}, "c": {"600 K": 0.0038, "900 K": 0.078}}, "undoped_carriers_of_each_sign_per_cm3": {"600 K": 2.3e+17, "900 K": 5.4e+18}, "fermi_level_above_the_conduction_band_bottom_eV": {"300 K": [-0.1, -0.04, 0.04, 0.18], "600 K": [-0.26, -0.14, -0.02, 0.16], "900 K": [-0.32, -0.26, -0.09, 0.13]}, "conductivity_mass_in_electron_masses": {"300 K": [1.1, 1.1, 1.2, 1.6], "600 K": [1.3, 1.4, 1.4, 1.6], "900 K": [1.5, 1.5, 1.5, 1.7]}, "seebeck_mass_in_electron_masses": {"300 K": [1.5, 1.5, 1.6, 2.2], "600 K": [1.8, 1.8, 1.9, 2.3], "900 K": [2.1, 2.1, 2.2, 2.4]}, "highest_power_factor_over_relaxation_time_1e10_W_per_m_K2_s": {"300 K": 7.5, "600 K": 27, "900 K": 47}, "doping_at_that_power_factor_per_cm3": {"300 K": 1e+21, "600 K": 1e+21, "900 K": 1e+21}, "seebeck_coefficient_at_that_power_factor_microvolt_per_K": {"300 K": -65, "600 K": -123, "900 K": -168}, "with_a_coefficient_of_at_least_100_microvolt_per_K": {"highest_power_factor_over_relaxation_time_1e10_W_per_m_K2_s": {"300 K": 7.3}, "doping_at_that_power_factor_per_cm3": {"300 K": 3e+20}, "seebeck_coefficient_at_that_power_factor_microvolt_per_K": {"300 K": -108}}, "gap_of_these_bands_eV": 0.76}, "ground_state": {"method": "r²SCAN", "program": "dft", "energy_above_hull_meV_per_atom": 54, "magnetic_order": "none"}, "notes_on_the_results": {"notes": ["The undoped crystal's own electrons and holes change the coefficient by 10 μV/K or more up to 10¹⁸ per cm³ at 600 K and up to 10¹⁹ at 900 K, and the second set's often at heavier doping and lower temperature too. Those values hang on the gap, and on giving electrons and holes the same relaxation time. HSE06 gives these bands a gap of 1.00 eV.", "The bands have a gap of 0.76 eV, against a gap of 0.78 eV without spin–orbit coupling.", "Within 0.3 eV of their bottom, the conduction bands have minima at a point near k = (0, 0, 0.81) (2 valleys), at the zone-boundary point k = (0, 0, 1) (one valley, in one spin–orbit branch, 0.05 eV higher) and at the zone-boundary point k = (0, 0, 1) (one valley, in one spin–orbit branch, 0.30 eV higher). Here k is in the reciprocal axes of the conventional cell. Valleys with a barrier of under 15 meV between them count as one. Where the coupling parts the spins, a valley that is named for a point may lie beside it.", "The undoped values hang on the gap, and the coefficient above all on the assumption that electrons and holes have the same relaxation time. At 300 K the gap is too wide for the sums to give them.", "The highest power factor is sought among the dopings of 10¹⁷ to 10²¹ per cm³ that give the coefficient the carriers' own sign, and leave the Fermi level within 0.5 eV of the gap. At 300, 600 and 900 K it is still rising at one of those limits. At 300 K its coefficient is under 100 μV/K in size, so the carriers' own conduction of heat would leave a poor thermoelectric.", "The remaining notes are on the crystal's structure and ground state.", "Spin–orbit coupling narrows the gap in r²SCAN little, if at all. In our tests on such compounds of Pb, Bi or Po, that gap was typically 20 to 30% narrower than HSE06's, which may itself be too wide."]}, "run_times": {"this_property": ["r²SCAN+SOC single point with band energies, 3 runs (12 atoms, 75 k-points): from 23 s (bands at 15 k-points) to 78 s (bands at 113 k-points) on 16 vCPUs (AMD EPYC), summing to 2.1 min.", "BoltzTraP2, band interpolation and Boltzmann transport (12 atoms, 36 bands, 112 irreducible k-points): 15 s on 4 vCPUs (Intel Xeon).", "BoltzTraP2, band interpolation and search for valleys (12 atoms, 36 bands, 112 irreducible k-points): 4 s on 4 vCPUs (Intel Xeon).", "Together these used 35 vCPU-minutes."]}}